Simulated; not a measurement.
{"formula": "Sc3Zn4In2", "space_group": "C2/m", "property": "electric field gradients and quadrupole couplings", "method": {"name": "r²SCAN", "program": "dft", "known_error": "In our tests on 74 crystals, 83 quadrupole couplings of various elements lay typically 10% from the measured ones, and within 25% four times in five, though small ones can be far off."}, "notes": ["The gradients are for atoms at rest. Vzz is the tensor's principal value of largest size. A coupling is the size of eQVzz/h, for the isotope's tabulated quadrupole moment Q (Stone, IAEA, INDC(NDS)-0833, 2021). A site's number counts its element's sites in the structure's order.", "Spin–orbit coupling is left out, which can move the gradients at and beside In. In our tests it moved some heavy elements' by next to nothing, and Bi's in Bi₂Se₃ by over half."], "structure": {"cell": {"a": 15.591, "b": 4.416, "c": 10.26, "beta": 102.29}, "sites": [["Sc", "4i", 0.089, 0, 0.4212], ["Sc", "4i", 0.2542, 0, 0.2481], ["Sc", "4i", 0.4157, 0, 0.0778], ["Zn", "4i", 0.0373, 0, 0.1201], ["Zn", "4i", 0.2381, 0, 0.9395], ["Zn", "4i", 0.2875, 0, 0.5314], ["Zn", "4i", 0.431, 0, 0.4134], ["In", "4i", 0.0998, 0, 0.7335], ["In", "4i", 0.3772, 0, 0.7835]], "relaxed_in": "r²SCAN", "starting_structure": "a calculated one from the Alexandria database"}, "values": {"sites": {"Sc1": {"Vzz_1e21_V_per_m2": -1.73, "asymmetry": 0.42, "isotope": "45Sc", "quadrupole_coupling_size_MHz": 9.22, "highest_NQR_line_MHz": 1.94}, "Sc2": {"Vzz_1e21_V_per_m2": -1.96, "asymmetry": 0.2, "isotope": "45Sc", "quadrupole_coupling_size_MHz": 10.4, "highest_NQR_line_MHz": 2.23}, "Sc3": {"Vzz_1e21_V_per_m2": -2.08, "asymmetry": 0.02, "isotope": "45Sc", "quadrupole_coupling_size_MHz": 11.1, "highest_NQR_line_MHz": 2.37}, "Zn1": {"Vzz_1e21_V_per_m2": 2.91, "asymmetry": 0.39, "isotope": "67Zn", "quadrupole_coupling_size_MHz": 8.58, "highest_NQR_line_MHz": 2.5}, "Zn2": {"Vzz_1e21_V_per_m2": 3.89, "asymmetry": 0.47, "isotope": "67Zn", "quadrupole_coupling_size_MHz": 11.5, "highest_NQR_line_MHz": 3.31}, "Zn3": {"Vzz_1e21_V_per_m2": 3.19, "asymmetry": 0.36, "isotope": "67Zn", "quadrupole_coupling_size_MHz": 9.42, "highest_NQR_line_MHz": 2.76}, "Zn4": {"Vzz_1e21_V_per_m2": 2.76, "asymmetry": 0.71, "isotope": "67Zn", "quadrupole_coupling_size_MHz": 8.15, "highest_NQR_line_MHz": 2.26}, "In1": {"Vzz_1e21_V_per_m2": 7.03, "asymmetry": 0.22, "Vzz_axis": "towards a neighbouring Zn", "isotope": "115In", "quadrupole_coupling_size_MHz": 131, "highest_NQR_line_MHz": 21.8}, "In2": {"Vzz_1e21_V_per_m2": 8.5, "asymmetry": 0.01, "Vzz_axis": "towards a neighbouring Zn", "isotope": "115In", "quadrupole_coupling_size_MHz": 159, "highest_NQR_line_MHz": 26.4}}}, "ground_state": {"method": "r²SCAN", "program": "dft", "energy_above_hull_meV_per_atom": 17, "magnetic_order": "none"}, "notes_on_the_results": {"notes": ["By Löwdin's projections, In1's p orbital along the axis of Vzz holds 1.05 electrons, and the two across it 1.13 each on average; In2's p orbital along the axis of Vzz holds 1.03 electrons, and the two across it 1.14 each on average. These counts move charge from anions to cations, so they compare only between sites with like neighbours, and to about 0.03 electron. In our tests an imbalance of under 0.2 electron followed the gradient poorly.", "At Sc1, Sc2, Sc3, Zn1, Zn2, Zn3 and Zn4, a coarser mesh of k-points may change the gradient by up to a quarter, or by 0.04 × 10²¹ V/m² where it is small.", "The remaining notes are on the crystal's structure and ground state.", "The crystal's relaxation began in space group C2/m with 9 atoms in the primitive cell, and didn't keep that symmetry."]}, "run_times": {"this_property": ["r²SCAN single point with electric field gradients, 2 runs (36 atoms): 43 s (80 k-points) and 79 s (150 k-points) on 16 vCPUs (AMD EPYC).", "r²SCAN single point (36 atoms, 192 k-points): 2.6 min on 16 vCPUs (AMD EPYC).", "Together these used 75 vCPU-minutes."]}}